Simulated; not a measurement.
{"formula": "Ca3Ni3Si2", "space_group": "Pnma", "property": "relaxed structure and formation energy", "method": {"name": "r²SCAN", "program": "dft", "known_error": "On alloys and other crystals with few anions or none in our tests, it missed measured formation enthalpies by 0.05 eV per atom and volumes by 1.5% on average. Its competing phases and elements may have used one too. Put on one zero, their energies agreed within 0.13 meV per atom in nine of ten, but about one magnetic run in fifty ended in another state."}, "notes": ["A learned potential took the relaxation's first steps, and DFT finished it. No distortion of lower symmetry was looked for, except any that an order of spins or orbitals brings, so the crystal may be unstable against one.", "The hull is built from a list of measured and predicted phases of these elements, in the same method. Most of those were relaxed by a learned potential and then loosely by DFT, which in a few left the potential's cell as it was.", "In our tests the cohesive energies of 22 transition metals missed by 0.4 eV per atom on average, and a compound carries its elements' errors in proportion.", "The states at the Fermi level are averaged over about 0.1 eV.", "A label such as Ca1 counts that element's sites, in the structure's order.", "The formation energy is relative to fcc Ca, ferromagnetic fcc Ni and diamond Si.", "Our list of phases has no other structure of this formula, so none was compared."], "values": {"formation_energy_eV_per_atom": -0.514, "energy_above_hull_meV_per_atom": 0, "cohesive_energy_eV_per_atom": 4.21, "band_gap_eV": 0.0, "states_at_fermi_level_per_eV_per_atom": 0.53, "unenhanced_sommerfeld_coefficient_mJ_per_K2_per_mol_of_atoms": 1.24, "density_g_per_cm3": 3.59, "volume_Å3_per_atom": 20.37, "magnetic_order": "none", "dimensions_of_bonding": 3, "is_polar": false, "nearest_neighbours_Å": {"Ni–Si": 2.25, "Ca–Ni": 2.79, "Ca–Si": 2.99}, "neighbours": {"Ca1": "4 Si (2 at 2.99, 1 at 3.24 and 1 at 3.25 Å), 3 Ni at 2.99 Å and 4 Ca (2 at 3.76 and 2 at 3.77 Å)", "Ca2": "6 Ni at 2.79 to 3.07 Å, 4 Si (2 at 3.25 and 2 at 3.26 Å) and 4 Ca (2 at 3.76 and 2 at 3.77 Å) [1 more Si at 3.75 Å]", "Ca3": "3 Si (2 at 2.99 and 1 at 3.27 Å), 3 Ni (1 at 3.00 and 2 at 3.01 Å) and 2 Ca at 3.77 Å", "Ni1 and Ni3": "3 Si at 2.25 to 2.31 Å, 3 Ni at 2.43 to 2.58 Å and 4 Ca at 2.79 to 3.01 Å", "Ni2": "4 Si (2 at 2.40, 1 at 2.57 and 1 at 2.58 Å), 4 Ni (2 at 2.57 and 2 at 2.58 Å) and 4 Ca (1 at 2.99, 1 at 3.00 and 2 at 3.07 Å)", "Si1": "6 Ni (4 at 2.31, 1 at 2.57 and 1 at 2.58 Å) and 6 Ca (3 at 3.25, 2 at 3.26 and 1 at 3.27 Å) [icosahedron]", "Si2": "4 Ni (2 at 2.25 and 2 at 2.40 Å) and 5 Ca (4 at 2.99 and 1 at 3.24 Å) [1 more Ca at 3.75 Å]"}, "shortest_distances_of_other_pairs_Å": {"Si–Si": 3.92}, "lowest_mixture_of_other_formulas": [{"formula": "CaNi2Si", "space_group": "P6_3/mmc", "share_of_atoms": 0.708, "formation_energy_eV_per_atom": -0.546, "structure_is_from": "the Materials Project"}, {"formula": "Ca2Si", "space_group": "Pnma", "share_of_atoms": 0.188, "formation_energy_eV_per_atom": -0.544, "structure_is_from": "the Materials Project"}, {"formula": "Ca7Ni2Si", "space_group": "R3m", "share_of_atoms": 0.104, "formation_energy_eV_per_atom": -0.233, "structure_is_from": "our own calculations"}], "energy_above_that_mixture_meV_per_atom": -1}, "measured": ["Measured at an unlisted temperature: a = 9.266 Å, b = 3.967 Å and c = 18.141 Å (Glaser, Zeitschrift für anorganische und allgemeine Chemie 628, 1946, 2002; COD 1534599). The relaxed volume is 2.2% smaller. In the measured cell, the relaxed fractional coordinates put every atom within 0.06 Å of its measured place.", "Measured: volume 20.84 Å³/atom (diffraction)."], "structure": {"cell": {"a": 9.207, "b": 3.921, "c": 18.062}, "sites": [["Ca", "4c", 0.1078, 0.25, 0.0703], ["Ca", "4c", 0.1241, 0.25, 0.6833], ["Ca", "4c", 0.1437, 0.25, 0.4312], ["Ni", "4c", 0.3057, 0.25, 0.8076], ["Ni", "4c", 0.3747, 0.25, 0.3142], ["Ni", "4c", 0.4437, 0.25, 0.6926], ["Si", "4c", 0.1251, 0.25, 0.2502], ["Si", "4c", 0.1246, 0.25, 0.8909]], "relaxed_in": "r²SCAN", "before_relaxation": {"source": "a measured one from the Crystallography Open Database", "space_group": "Pnma", "cell": {"a": 9.266, "b": 3.967, "c": 18.141}, "sites": [["Ca", "4c", 0.1089, 0.25, 0.0692], ["Ca", "4c", 0.1251, 0.25, 0.6809], ["Ca", "4c", 0.1407, 0.25, 0.4338], ["Ni", "4c", 0.3058, 0.25, 0.8082], ["Ni", "4c", 0.3734, 0.25, 0.3151], ["Ni", "4c", 0.446, 0.25, 0.6923], ["Si", "4c", 0.1218, 0.25, 0.2504], ["Si", "4c", 0.1256, 0.25, 0.8937]]}}, "notes_on_the_results": {"notes": ["The relaxed crystal is itself among the listed phases, one from the Materials Project, and the Materials Project or the COD lists a sample in its space group.", "No lower state came from starting with parallel or opposed spins."]}, "run_times": {"relaxation_and_ground_state": ["The learned potential PET-OMat, first guess at the structure, which DFT may not use (32 atoms): 13 s on 4 vCPUs (AMD EPYC).", "r²SCAN single point (32 atoms, 16 k-points, spin-polarised): 87 s on 4 vCPUs (AMD EPYC).", "r²SCAN single point, 10 runs: from 19 s (32 atoms, 48 k-points, light settings) to 3.4 min (64 atoms, 24 k-points, spin-polarised, light settings) on 16 vCPUs (AMD EPYC), summing to 12 min.", "r²SCAN relaxation (32 atoms, 72 k-points, 5 steps): 45 s on 16 vCPUs (AMD EPYC).", "r²SCAN single point with band energies (32 atoms, 80 k-points, bands at 100 k-points): 75 s on 16 vCPUs (AMD EPYC).", "Together these used 4.0 vCPU-hours."]}}